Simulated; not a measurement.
{"material": "Al₀.₆₂₅Ga₀.₃₇₅N/Al₀.₀₆₂₅Ga₀.₉₃₇₅N on Al₀.₀₆₂₅Ga₀.₉₃₇₅N(0001)", "family": "junctions of wurtzite nitrides and oxides", "design": {"substrate": "Al0.0625Ga0.9375N", "face": "0001", "first": "Al0.625Ga0.375N", "second": "Al0.0625Ga0.9375N"}, "junction": "Al₀.₆₂₅Ga₀.₃₇₅N/Al₀.₀₆₂₅Ga₀.₉₃₇₅N on Al₀.₀₆₂₅Ga₀.₉₃₇₅N(0001)", "substrate": "Al0.0625Ga0.9375N", "face": "0001", "method": "VASP. Each layer is strained to the substrate's lattice and relaxed in r²SCAN+rVV10. Its band edges are HSE06's, plus the shift that spin–orbit coupling gives the valence edge in r²SCAN. A superlattice of the two, relaxed in r²SCAN, lines them up. An alloy's conduction edge is the centre of its lowest unfolded valley.", "check_against_measurements": {"summary": "Against ten measured wurtzite junctions, all with GaN or ZnO as one side, changes in the barrier for holes were worse than predicting none. That comes from ScAlN on GaN, which missed a second-hand value (Jin et al., 2020, as quoted by Lonergan et al., 2026) by 0.79 eV. Our DFT code gives the same barrier within 0.01, and the cause is unchecked. Scandium was left out of these rules after that was seen. The other nine missed by 0.07 on average, where their measured barriers average only 0.11 and none is over 0.25, so they miss the bar too. Of four barriers for electrons, two came out at about half the measured value, and one at over twice it. Larger barriers are unchecked, and the gaps weren't scored.", "properties": {"barrier for electrons": {"bar": "missed, with only four measured junctions against the six needed, which were 0.18 eV off on barriers that average 0.33", "least_change_taken_as_resolved": "0.35 eV"}, "barrier for holes": {"bar": "missed, with an error in a change of 0.25 eV, or 0.09 without one junction with scandium, where predicting no change has 0.17 and the bar is half of that", "least_change_taken_as_resolved": "0.35 eV"}}, "failed": {"barrier for holes, counting one junction with scandium, which was then left out of the family": "an error in a change of 0.25 eV, against a bar of 0.09 and 0.17 for predicting no change"}}, "limits": "The atoms are at rest and the interfaces abrupt. Each layer is taken as coherent and uniform, whether or not it could be grown so. This method's gaps are mostly too small, by up to about 0.3 eV in cubic III–V compounds, 0.5 in cubic II–VI ones and 0.9 in ZnO, so it can close a narrow gap that is really open. On this polar face the layers' polarisation gives them fields. The barriers are the steps at the interfaces, without those. An alloy's small cell can split its top valence bands without any strain, which lifts its valence edge. The small cell also mixes the valleys, so the conduction edge can lie 0.3 eV above the cell's lowest level, and is then uncertain by about 0.1. The line-up is the mean over two cuts of the alloy's cell, of which the first is shown.", "definition": "A barrier is the step in energy that a carrier meets in passing from the first layer into the second, as the mean of the superlattice's two interfaces. For electrons it is the second layer's conduction edge less the first's, and for holes the first layer's valence edge less the second's.", "barriers_eV": {"HSE06": {"electrons": -0.657, "holes": -0.325}, "HSE06 with spin–orbit coupling": {"electrons": -0.657, "holes": -0.327}}, "alignment_as_calculated": "of type I, with both carriers in the second layer, though its smaller barrier is near enough to zero for the method's error to change the type", "fields_along_0001_in_the_superlattices_layers_MV_per_cm": [2.9, -2.8], "first_layer": {"material": "Al0.625Ga0.375N", "cell": "one special quasirandom structure of 32 atoms", "unstrained_a_by_Vegards_law_A": 3.132, "mean_strain_in_plane_percent": 1.44, "strain_along_growth_axis_percent": -0.58, "mean_tensile_stress_in_plane_GPa": 6.8, "mean_bond_lengths_A": {"Al–N": 1.907, "Ga–N": 1.956}, "band_gap_eV": {"HSE06": 4.34, "HSE06 with spin–orbit coupling": 4.34}, "HSE06_valleys_above_conduction_edge_eV": {"Γ": [0.0], "U": [1.46, 1.48, 1.46], "K": [1.98], "M": [2.07, 2.17, 2.07]}, "r2SCAN_splitting_of_top_two_valence_bands_by_strain_and_the_cells_low_symmetry_eV": 0.184, "structure_before_relaxing": {"cell_A": [[6.354, 0.0, 0.0], [-3.177, 5.503, 0.0], [0.0, 0.0, 10.012]], "symbols": ["Al", "N", "Al", "N", "Al", "N", "Ga", "N", "Al", "N", "Ga", "N", "Ga", "N", "Al", "N", "Al", "N", "Al", "N", "Al", "N", "Ga", "N", "Al", "N", "Ga", "N", "Ga", "N", "Al", "N"], "positions_A": [[-0.0, 1.834, 1.251], [-0.0, 1.834, 3.129], [1.588, 0.917, 3.754], [1.588, 0.917, 0.626], [-0.0, 1.834, 6.257], [-0.0, 1.834, 8.135], [1.588, 0.917, 8.76], [1.588, 0.917, 5.632], [-1.588, 4.586, 1.251], [-1.588, 4.586, 3.129], [-0.0, 3.668, 3.754], [-0.0, 3.668, 0.626], [-1.588, 4.586, 6.257], [-1.588, 4.586, 8.135], [-0.0, 3.668, 8.76], [-0.0, 3.668, 5.632], [3.177, 1.834, 1.251], [3.177, 1.834, 3.129], [4.766, 0.917, 3.754], [4.766, 0.917, 0.626], [3.177, 1.834, 6.257], [3.177, 1.834, 8.135], [4.766, 0.917, 8.76], [4.766, 0.917, 5.632], [1.588, 4.586, 1.251], [1.588, 4.586, 3.129], [3.177, 3.668, 3.754], [3.177, 3.668, 0.626], [1.588, 4.586, 6.257], [1.588, 4.586, 8.135], [3.177, 3.668, 8.76], [3.177, 3.668, 5.632]]}, "structure_after_relaxing": {"cell_A": [[6.354, 0.0, 0.0], [-3.177, 5.503, 0.0], [0.0, 0.0, 10.039]], "symbols": ["Al", "N", "Al", "N", "Al", "N", "Ga", "N", "Al", "N", "Ga", "N", "Ga", "N", "Al", "N", "Al", "N", "Al", "N", "Al", "N", "Ga", "N", "Al", "N", "Ga", "N", "Ga", "N", "Al", "N"], "positions_A": [[0.0, 1.834, 1.247], [0.0, 1.793, 3.143], [1.588, 0.919, 3.732], [1.588, 0.923, 0.696], [-0.0, 1.829, 6.241], [-0.0, 1.873, 8.141], [1.588, 0.927, 8.778], [1.588, 0.955, 5.644], [-1.588, 4.583, 1.22], [-1.588, 4.627, 3.115], [-0.0, 3.669, 3.726], [0.0, 3.659, 0.653], [-1.588, 4.59, 6.268], [-1.588, 4.548, 8.23], [0.0, 3.661, 8.785], [0.0, 3.633, 5.675], [3.177, 1.834, 1.247], [3.177, 1.793, 3.143], [4.766, 0.919, 3.732], [4.766, 0.923, 0.696], [3.177, 1.829, 6.241], [3.177, 1.873, 8.141], [4.765, 0.927, 8.778], [4.766, 0.955, 5.644], [1.588, 4.583, 1.22], [1.588, 4.627, 3.115], [3.177, 3.669, 3.726], [3.177, 3.659, 0.653], [1.589, 4.59, 6.268], [1.588, 4.548, 8.23], [3.177, 3.661, 8.785], [3.177, 3.633, 5.675]]}}, "second_layer": {"material": "Al0.0625Ga0.9375N", "cell": "one special quasirandom structure of 32 atoms", "unstrained_a_by_Vegards_law_A": 3.177, "mean_strain_in_plane_percent": 0.0, "strain_along_growth_axis_percent": 0.03, "mean_tensile_stress_in_plane_GPa": 0.1, "mean_bond_lengths_A": {"Al–N": 1.896, "Ga–N": 1.946}, "band_gap_eV": {"HSE06": 3.358, "HSE06 with spin–orbit coupling": 3.355}, "HSE06_valleys_above_conduction_edge_eV": {"Γ": [0.0], "U": [2.09, 2.09, 2.09], "K": [2.95], "M": [3.02, 3.02, 3.02]}, "r2SCAN_splitting_of_top_two_valence_bands_by_strain_and_the_cells_low_symmetry_eV": 0.005, "structure_before_relaxing": {"cell_A": [[6.354, 0.0, 0.0], [-3.177, 5.503, 0.0], [0.0, 0.0, 10.336]], "symbols": ["Al", "N", "Ga", "N", "Ga", "N", "Ga", "N", "Ga", "N", "Ga", "N", "Ga", "N", "Ga", "N", "Ga", "N", "Ga", "N", "Ga", "N", "Ga", "N", "Ga", "N", "Ga", "N", "Ga", "N", "Ga", "N"], "positions_A": [[-0.0, 1.834, 1.292], [-0.0, 1.834, 3.23], [1.588, 0.917, 3.876], [1.588, 0.917, 0.646], [-0.0, 1.834, 6.46], [-0.0, 1.834, 8.398], [1.588, 0.917, 9.044], [1.588, 0.917, 5.814], [-1.588, 4.586, 1.292], [-1.588, 4.586, 3.23], [-0.0, 3.668, 3.876], [-0.0, 3.668, 0.646], [-1.588, 4.586, 6.46], [-1.588, 4.586, 8.398], [-0.0, 3.668, 9.044], [-0.0, 3.668, 5.814], [3.177, 1.834, 1.292], [3.177, 1.834, 3.23], [4.766, 0.917, 3.876], [4.766, 0.917, 0.646], [3.177, 1.834, 6.46], [3.177, 1.834, 8.398], [4.766, 0.917, 9.044], [4.766, 0.917, 5.814], [1.588, 4.586, 1.292], [1.588, 4.586, 3.23], [3.177, 3.668, 3.876], [3.177, 3.668, 0.646], [1.588, 4.586, 6.46], [1.588, 4.586, 8.398], [3.177, 3.668, 9.044], [3.177, 3.668, 5.814]]}, "structure_after_relaxing": {"cell_A": [[6.354, 0.0, 0.0], [-3.177, 5.503, 0.0], [0.0, 0.0, 10.339]], "symbols": ["Al", "N", "Ga", "N", "Ga", "N", "Ga", "N", "Ga", "N", "Ga", "N", "Ga", "N", "Ga", "N", "Ga", "N", "Ga", "N", "Ga", "N", "Ga", "N", "Ga", "N", "Ga", "N", "Ga", "N", "Ga", "N"], "positions_A": [[-0.0, 1.834, 1.284], [-0.0, 1.834, 3.18], [1.582, 0.921, 3.863], [1.553, 0.937, 0.67], [0.0, 1.834, 6.458], [-0.0, 1.834, 8.405], [1.586, 0.919, 9.052], [1.586, 0.918, 5.815], [-1.587, 4.586, 1.287], [-1.588, 4.586, 3.236], [-0.0, 3.661, 3.863], [0.0, 3.628, 0.67], [-1.587, 4.587, 6.457], [-1.586, 4.587, 8.411], [-0.0, 3.666, 9.052], [0.0, 3.666, 5.815], [3.177, 1.833, 1.287], [3.177, 1.834, 3.236], [4.772, 0.921, 3.863], [4.801, 0.937, 0.67], [3.177, 1.832, 6.457], [3.177, 1.831, 8.411], [4.768, 0.919, 9.052], [4.768, 0.918, 5.815], [1.587, 4.586, 1.287], [1.588, 4.586, 3.236], [3.177, 3.668, 3.873], [3.177, 3.668, 0.649], [1.587, 4.587, 6.457], [1.586, 4.587, 8.411], [3.177, 3.668, 9.042], [3.177, 3.668, 5.824]]}}, "superlattice_before_relaxing": {"cell_A": [[6.354, 0.0, 0.0], [-3.177, 5.503, 0.0], [0.0, 0.0, 30.568]], "symbols": ["Al", "N", "Al", "N", "Al", "N", "Ga", "N", "Al", "N", "Ga", "N", "Ga", "N", "Al", "N", "Al", "N", "Al", "N", "Al", "N", "Ga", "N", "Al", "N", "Ga", "N", "Ga", "N", "Al", "N", "Al", "N", "Al", "N", "Al", "N", "Ga", "N", "Al", "N", "Al", "N", "Al", "N", "Ga", "N", "Al", "N", "Ga", "N", "Ga", "N", "Ga", "N", "Ga", "N", "Ga", "N", "Ga", "N", "Ga", "N", "Ga", "N", "Ga", "N", "Ga", "N", "Ga", "N", "Ga", "N", "Ga", "N", "Ga", "N", "Ga", "N", "Al", "N", "Ga", "N", "Ga", "N", "Ga", "N", "Ga", "N", "Ga", "N", "Ga", "N", "Ga", "N"], "positions_A": [[0.0, 1.834, 1.247], [0.0, 1.793, 3.143], [1.588, 0.919, 3.732], [1.588, 0.923, 0.696], [0.0, 1.829, 6.241], [-0.0, 1.873, 8.141], [1.588, 0.927, 8.778], [1.588, 0.955, 5.644], [-1.588, 4.583, 1.22], [-1.588, 4.627, 3.115], [-0.0, 3.669, 3.726], [0.0, 3.659, 0.653], [-1.588, 4.59, 6.268], [-1.588, 4.548, 8.23], [0.0, 3.661, 8.785], [0.0, 3.633, 5.675], [3.177, 1.834, 1.247], [3.177, 1.793, 3.143], [4.766, 0.919, 3.732], [4.766, 0.923, 0.696], [3.177, 1.829, 6.241], [3.177, 1.873, 8.141], [4.765, 0.927, 8.778], [4.766, 0.955, 5.644], [1.588, 4.583, 1.22], [1.588, 4.627, 3.115], [3.177, 3.669, 3.726], [3.177, 3.659, 0.653], [1.589, 4.59, 6.268], [1.588, 4.548, 8.23], [3.177, 3.661, 8.785], [3.177, 3.633, 5.675], [0.0, 1.834, 11.286], [0.0, 1.793, 13.182], [1.588, 0.919, 13.771], [1.588, 0.923, 10.735], [-1.588, 4.583, 11.259], [-1.588, 4.627, 13.154], [-0.0, 3.669, 13.766], [0.0, 3.659, 10.692], [3.177, 1.834, 11.286], [3.177, 1.793, 13.182], [4.766, 0.919, 13.771], [4.766, 0.923, 10.735], [1.588, 4.583, 11.259], [1.588, 4.627, 13.154], [3.177, 3.669, 13.766], [3.177, 3.659, 10.692], [-0.0, 1.834, 16.342], [-0.0, 1.834, 18.239], [1.582, 0.921, 18.922], [1.553, 0.937, 15.729], [0.0, 1.834, 21.517], [-0.0, 1.834, 23.463], [1.586, 0.919, 24.111], [1.586, 0.918, 20.874], [-1.587, 4.586, 16.345], [-1.588, 4.586, 18.295], [-0.0, 3.661, 18.922], [-0.0, 3.628, 15.729], [-1.587, 4.587, 21.515], [-1.586, 4.587, 23.469], [-0.0, 3.666, 24.111], [-0.0, 3.666, 20.874], [3.177, 1.833, 16.345], [3.177, 1.834, 18.295], [4.772, 0.921, 18.922], [4.801, 0.937, 15.729], [3.177, 1.832, 21.515], [3.177, 1.831, 23.469], [4.768, 0.919, 24.111], [4.768, 0.918, 20.874], [1.587, 4.586, 16.345], [1.588, 4.586, 18.295], [3.177, 3.668, 18.931], [3.177, 3.668, 15.708], [1.587, 4.587, 21.515], [1.586, 4.587, 23.469], [3.177, 3.668, 24.101], [3.177, 3.668, 20.883], [-0.0, 1.834, 26.682], [-0.0, 1.834, 28.578], [1.582, 0.921, 29.261], [1.553, 0.937, 26.068], [-1.587, 4.586, 26.684], [-1.588, 4.586, 28.634], [-0.0, 3.661, 29.261], [-0.0, 3.628, 26.068], [3.177, 1.833, 26.684], [3.177, 1.834, 28.634], [4.772, 0.921, 29.261], [4.801, 0.937, 26.068], [1.587, 4.586, 26.684], [1.588, 4.586, 28.634], [3.177, 3.668, 29.271], [3.177, 3.668, 26.047]]}, "superlattice_after_relaxing": {"cell_A": [[6.354, 0.0, 0.0], [-3.177, 5.503, 0.0], [0.0, 0.0, 30.568]], "symbols": ["Al", "N", "Al", "N", "Al", "N", "Ga", "N", "Al", "N", "Ga", "N", "Ga", "N", "Al", "N", "Al", "N", "Al", "N", "Al", "N", "Ga", "N", "Al", "N", "Ga", "N", "Ga", "N", "Al", "N", "Al", "N", "Al", "N", "Al", "N", "Ga", "N", "Al", "N", "Al", "N", "Al", "N", "Ga", "N", "Al", "N", "Ga", "N", "Ga", "N", "Ga", "N", "Ga", "N", "Ga", "N", "Ga", "N", "Ga", "N", "Ga", "N", "Ga", "N", "Ga", "N", "Ga", "N", "Ga", "N", "Ga", "N", "Ga", "N", "Ga", "N", "Al", "N", "Ga", "N", "Ga", "N", "Ga", "N", "Ga", "N", "Ga", "N", "Ga", "N", "Ga", "N"], "positions_A": [[-0.0, 1.828, 1.236], [-0.0, 1.79, 3.13], [1.589, 0.921, 3.733], [1.586, 0.92, 0.662], [-0.0, 1.83, 6.246], [0.0, 1.874, 8.142], [1.589, 0.928, 8.787], [1.589, 0.957, 5.641], [-1.588, 4.59, 1.224], [-1.588, 4.631, 3.113], [-0.0, 3.668, 3.725], [-0.0, 3.663, 0.673], [-1.589, 4.591, 6.271], [-1.589, 4.548, 8.231], [-0.0, 3.662, 8.794], [-0.0, 3.632, 5.671], [3.177, 1.828, 1.23], [3.177, 1.789, 3.127], [4.765, 0.921, 3.733], [4.768, 0.92, 0.662], [3.177, 1.831, 6.246], [3.177, 1.875, 8.142], [4.765, 0.928, 8.787], [4.765, 0.957, 5.641], [1.588, 4.59, 1.224], [1.588, 4.631, 3.113], [3.177, 3.667, 3.722], [3.177, 3.666, 0.678], [1.589, 4.591, 6.271], [1.589, 4.548, 8.231], [3.177, 3.662, 8.796], [3.177, 3.632, 5.669], [-0.0, 1.836, 11.294], [-0.0, 1.795, 13.184], [1.585, 0.919, 13.78], [1.589, 0.923, 10.74], [-1.587, 4.583, 11.272], [-1.586, 4.625, 13.162], [0.0, 3.666, 13.789], [-0.0, 3.661, 10.695], [3.177, 1.835, 11.299], [3.177, 1.792, 13.192], [4.769, 0.919, 13.78], [4.765, 0.923, 10.74], [1.587, 4.583, 11.272], [1.586, 4.625, 13.162], [3.177, 3.67, 13.779], [3.177, 3.66, 10.698], [0.0, 1.827, 16.32], [0.0, 1.829, 18.227], [1.582, 0.921, 18.913], [1.553, 0.937, 15.683], [0.0, 1.834, 21.513], [0.0, 1.834, 23.469], [1.586, 0.918, 24.112], [1.586, 0.919, 20.874], [-1.587, 4.595, 16.336], [-1.588, 4.588, 18.291], [0.0, 3.658, 18.906], [0.0, 3.63, 15.742], [-1.586, 4.586, 21.508], [-1.585, 4.587, 23.472], [0.0, 3.665, 24.112], [0.0, 3.664, 20.87], [3.177, 1.825, 16.324], [3.177, 1.83, 18.284], [4.772, 0.921, 18.913], [4.801, 0.937, 15.683], [3.177, 1.832, 21.511], [3.177, 1.83, 23.474], [4.768, 0.918, 24.112], [4.768, 0.919, 20.874], [1.587, 4.595, 16.336], [1.589, 4.588, 18.291], [3.177, 3.666, 18.917], [3.177, 3.67, 15.723], [1.586, 4.586, 21.508], [1.585, 4.587, 23.472], [3.177, 3.668, 24.098], [3.177, 3.667, 20.879], [0.0, 1.834, 26.683], [-0.0, 1.834, 28.585], [1.582, 0.921, 29.266], [1.553, 0.936, 26.077], [-1.587, 4.585, 26.688], [-1.588, 4.584, 28.646], [-0.0, 3.659, 29.272], [-0.0, 3.627, 26.077], [3.177, 1.833, 26.685], [3.177, 1.834, 28.642], [4.772, 0.921, 29.266], [4.801, 0.936, 26.077], [1.587, 4.585, 26.688], [1.588, 4.584, 28.646], [3.177, 3.666, 29.28], [3.177, 3.668, 26.054]]}, "run_times": ["r²SCAN+rVV10 relaxation of a strained layer in VASP, 2 runs (32 atoms): 1,015 to 2,853 s each on 16 vCPUs (AMD EPYC).", "r²SCAN and HSE06 levels of a strained layer in VASP, 2 runs (32 atoms): 1,200 to 4,265 s each on 16 vCPUs (AMD EPYC).", "r²SCAN levels of a strained layer, without and with spin–orbit coupling, in VASP, 2 runs (32 atoms): 672 to 3,044 s each on 16 vCPUs (Intel Xeon).", "r²SCAN relaxation of the superlattice in VASP, 2 runs (96 atoms): 878 to 1,186 s each on 60 vCPUs (AMD EPYC, Intel Xeon)."]}